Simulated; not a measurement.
{"material": "amorphous Si₆₁Ca₃₉ oxynitride with 9% N", "family": "silicate glasses and oxynitrides", "design": {"base": "Si", "second": "Ca", "second_percent": 39, "third": null, "third_percent": 0, "fourth": null, "fourth_percent": 0, "nitrogen": 9}, "nominal_atomic_percent": {"Ca": 15.35, "N": 5.46, "O": 55.18, "Si": 24.01}, "method": "One cell of this glass, which learned potentials quenched from the melt and DFT then relaxed. One cell's values scatter about the glass's. Springs kept the hot anions from pairing. So fast a quench leaves more disorder than a real glass has, and the composition may really crystallise or unmix. VASP then calculated the cells in r²SCAN+rVV10 at one k-point, without spin. A cell counts as relaxed if no force is over 0.15 eV/Å. A learned potential proposes how the ions follow a strain or a field, and directions in which it slides are pinned. That can leave one cell's modulus a fifth too high. The moduli are Voigt's averages, an upper bound. Neighbours are counted within 1.32 times the cation's usual distance to its three nearest anions, and their means are over the cations. The mean bond length averages each kind of bond's median. The formation energy is from the elements' crystals and molecules, whose runs had their own cutoff and k-meshes, with no correction. The electrons' responses are plain r²SCAN's. The spectrum is of independent electrons on a finer mesh, with the empty bands raised by HSE06's shift. Tauc's line is fitted where α is 30,000 to 200,000 per cm, and no gap is given where it ends well below the cells' lowest transitions. The index is at 633 nm, from ε∞ in a finite field, with that spectrum's dispersion.", "check_against_measurements": {"summary": "Against measurements on dense films and bulk glasses of oxides and oxynitrides, this method's mean error, and its root-mean-square error in a change, were: density 1% low and 5% (45 cases); Young's modulus 18% low and 21% (29 cases); index 1% high and 3% (34 cases); dielectric constant κ 3% low and 37% (76 cases); Tauc gap 13% low and 23% (31 cases, and 1 with no value). Over amorphous materials of all sorts, they were 1% high and 2% for 50 bond lengths, and 1% high and 13% for 53 coordination numbers. No formation energy or thermal conductivity was compared.", "properties": {"density": {"bar": "met", "least_change_taken_as_resolved": "12%"}, "Young's modulus": {"bar": "missed, with an error in a change of 21% (23% among films), against a bar of 11% and 64% for predicting no change", "least_change_taken_as_resolved": "26%"}, "refractive index": {"bar": "missed, with an error in a change of 4.1% among films, against a bar of 3.5% and 19% for predicting no change", "least_change_taken_as_resolved": "7%"}, "dielectric constant κ": {"bar": "missed, with an error in a change of 37% (45% among films), against a bar of 15% and 90% for predicting no change", "least_change_taken_as_resolved": "57%"}, "Tauc gap": {"bar": "missed, with an error in a change of 23%, against a bar of 9% and 39% for predicting no change", "least_change_taken_as_resolved": "26%"}, "mean bond length": {"bar": "missed, with an error in a change of 2.7% among films, against a bar of 2% and 22% for predicting no change", "least_change_taken_as_resolved": "4%"}, "mean coordination number": {"bar": "missed, with an error in a change of 13% (15% among films), against a bar of 10% and 69% for predicting no change", "least_change_taken_as_resolved": "17%"}}}, "atoms_in_the_cell": {"Ca": 16, "N": 6, "O": 57, "Si": 25}, "density_g_per_cm3": 2.766, "youngs_modulus_gpa": 84.995, "mean_coordination": 4.878, "mean_bond_length_angstrom": 2.034, "formation_energy_ev_per_atom": -2.971, "bulk_modulus_gpa": 64.633, "shear_modulus_gpa": 33.18, "failures": [], "structure_from_the_learned_potential": {"cubic_cell_side_angstrom": 11.222, "positions_angstrom": {"Ca": [[9.739, 5.302, 10.097], [6.107, 8.444, 10.736], [7.024, 8.143, 3.216], [10.083, 0.775, 7.834], [10.136, 6.336, 2.65], [1.475, 3.624, 7.479], [7.116, 2.283, 6.673], [3.466, 11.22, 9.19], [4.525, 0.479, 4.649], [7.714, 1.438, 2.774], [2.215, 0.339, 1.061], [10.332, 8.94, 5.534], [4.086, 5.708, 8.318], [4.575, 3.102, 2.187], [1.305, 7.112, 9.793], [4.952, 8.091, 5.932]], "N": [[4.751, 3.95, 10.915], [6.305, 10.485, 9.501], [0.558, 8.05, 7.339], [0.93, 1.544, 2.727], [2.439, 1.96, 10.449], [11.192, 0.691, 10.931]], "O": [[6.991, 0.689, 4.855], [2.524, 4.537, 9.441], [6.312, 9.942, 6.756], [6.125, 4.284, 8.466], [4.592, 0.702, 2.408], [1.733, 9.975, 10.099], [9.904, 4.563, 4.999], [2.63, 7.838, 5.563], [4.495, 6.735, 10.59], [10.308, 10.046, 9.28], [7.934, 6.11, 9.053], [0.175, 10.895, 6.399], [9.638, 2.12, 1.347], [2.987, 2.737, 4.217], [8.298, 6.444, 4.233], [9.359, 2.384, 6.396], [3.138, 7.705, 8.159], [0.514, 5.964, 0.496], [2.647, 9.97, 6.961], [5.898, 6.652, 7.342], [8.493, 8.943, 10.855], [10.263, 7.462, 9.667], [2.568, 6.009, 3.743], [8.264, 9.514, 4.871], [4.706, 4.502, 4.119], [4.243, 5.537, 1.858], [8.486, 1.014, 10.36], [3.42, 4.35, 6.505], [6.026, 9.553, 1.539], [10.975, 9.352, 0.505], [8.983, 5.093, 1.161], [6.87, 3.456, 2.086], [7.476, 3.776, 10.749], [9.737, 6.703, 6.442], [9.096, 10.888, 1.314], [6.413, 0.763, 0.629], [5.648, 9.723, 4.435], [4.075, 10.704, 0.161], [9.077, 8.292, 2.148], [0.579, 2.658, 5.277], [7.767, 4.949, 6.542], [0.15, 3.435, 11.025], [0.124, 2.323, 8.749], [0.356, 7.537, 4.087], [5.108, 2.421, 5.667], [2.312, 1.209, 7.439], [0.087, 4.058, 2.309], [1.009, 5.768, 5.923], [6.099, 1.932, 9.491], [2.165, 0.436, 4.915], [2.419, 4.022, 0.888], [7.934, 0.419, 7.688], [6.513, 5.825, 0.794], [5.082, 7.098, 3.909], [8.25, 8.98, 8.239], [9.727, 2.363, 3.742], [0.113, 5.419, 8.303]], "Si": [[0.026, 6.472, 7.099], [9.329, 8.695, 9.423], [4.938, 5.614, 0.39], [7.023, 5.648, 7.867], [0.227, 10.263, 10.43], [1.721, 0.062, 6.505], [2.157, 8.381, 7.088], [0.837, 4.469, 0.889], [8.828, 5.694, 5.514], [5.238, 10.926, 1.243], [0.741, 2.117, 10.192], [1.602, 1.842, 4.231], [1.591, 6.802, 4.772], [7.211, 10.275, 8.091], [9.394, 9.281, 0.986], [6.12, 3.506, 9.914], [10.171, 2.982, 5.203], [6.946, 10.323, 5.212], [4.046, 3.549, 5.3], [3.028, 3.556, 10.606], [7.526, 4.508, 1.042], [10.795, 2.494, 2.478], [6.85, 0.661, 10.262], [9.598, 0.873, 0.312], [4.169, 5.912, 3.451]]}}, "structure_relaxed_by_dft": {"cubic_cell_side_angstrom": 11.198, "positions_angstrom": {"Ca": [[9.717, 5.289, 10.073], [6.11, 8.385, 10.698], [7.006, 8.118, 3.206], [10.059, 0.783, 7.82], [10.117, 6.328, 2.656], [1.463, 3.625, 7.462], [7.099, 2.281, 6.658], [3.467, 11.196, 9.167], [4.516, 0.461, 4.643], [7.689, 1.447, 2.765], [2.214, 0.304, 1.069], [10.319, 8.935, 5.529], [4.068, 5.702, 8.287], [4.554, 3.085, 2.185], [1.319, 7.117, 9.798], [4.942, 8.092, 5.914]], "N": [[4.749, 3.936, 10.896], [6.291, 10.452, 9.476], [0.558, 8.034, 7.336], [0.919, 1.541, 2.707], [2.445, 1.946, 10.436], [11.171, 0.688, 10.913]], "O": [[6.982, 0.699, 4.833], [2.518, 4.527, 9.421], [6.288, 9.924, 6.726], [6.117, 4.285, 8.448], [4.582, 0.686, 2.404], [1.728, 9.949, 10.05], [9.885, 4.565, 4.991], [2.634, 7.797, 5.572], [4.469, 6.715, 10.564], [10.275, 10.023, 9.249], [7.902, 6.136, 9.055], [0.177, 10.876, 6.395], [9.602, 2.13, 1.339], [2.986, 2.73, 4.204], [8.264, 6.432, 4.217], [9.341, 2.393, 6.399], [3.136, 7.703, 8.17], [0.524, 5.968, 0.502], [2.655, 9.949, 6.933], [5.876, 6.652, 7.326], [8.472, 8.908, 10.823], [10.254, 7.439, 9.645], [2.563, 5.974, 3.744], [8.264, 9.492, 4.867], [4.712, 4.481, 4.116], [4.236, 5.523, 1.859], [8.465, 1.02, 10.323], [3.408, 4.35, 6.492], [6.03, 9.514, 1.514], [10.946, 9.331, 0.494], [8.974, 5.09, 1.166], [6.845, 3.456, 2.081], [7.471, 3.772, 10.721], [9.708, 6.705, 6.433], [9.067, 10.867, 1.306], [6.393, 0.765, 0.623], [5.655, 9.707, 4.398], [4.06, 10.666, 0.158], [9.058, 8.273, 2.151], [0.578, 2.647, 5.264], [7.752, 4.949, 6.54], [0.158, 3.428, 11.015], [0.132, 2.318, 8.734], [0.359, 7.521, 4.089], [5.084, 2.394, 5.681], [2.323, 1.219, 7.414], [0.086, 4.065, 2.32], [0.998, 5.748, 5.929], [6.077, 1.928, 9.458], [2.159, 0.432, 4.894], [2.423, 4.018, 0.894], [7.916, 0.412, 7.652], [6.502, 5.822, 0.783], [5.067, 7.088, 3.909], [8.226, 8.946, 8.2], [9.696, 2.362, 3.735], [0.086, 5.389, 8.292]], "Si": [[0.014, 6.46, 7.101], [9.305, 8.659, 9.385], [4.923, 5.596, 0.39], [7.005, 5.653, 7.859], [0.224, 10.243, 10.396], [1.727, 0.067, 6.484], [2.155, 8.366, 7.088], [0.842, 4.469, 0.899], [8.805, 5.693, 5.503], [5.232, 10.888, 1.235], [0.75, 2.11, 10.178], [1.598, 1.838, 4.207], [1.591, 6.771, 4.775], [7.188, 10.246, 8.065], [9.365, 9.259, 0.982], [6.109, 3.498, 9.893], [10.146, 2.983, 5.194], [6.944, 10.309, 5.192], [4.038, 3.533, 5.295], [3.026, 3.543, 10.585], [7.516, 4.505, 1.04], [10.764, 2.499, 2.468], [6.83, 0.655, 10.231], [9.574, 0.881, 0.305], [4.166, 5.89, 3.452]]}}, "run_times": ["melt and quench on the learned potential PET-MAD-S 1.6 (with VASP's single points, to correct its pressure), 6 runs (97 to 104 atoms): 4,112 to 6,992 s each on 4 vCPUs (AMD EPYC, Intel Xeon).", "r²SCAN+rVV10 relaxation in VASP, 6 runs (97 to 104 atoms): 354 to 1,529 s each on 16 vCPUs (AMD EPYC, Intel Xeon).", "r²SCAN response to a field in VASP, 4 runs (97 to 104 atoms): 1,422 to 2,436 s each on 16 vCPUs (AMD EPYC).", "r²SCAN+rVV10 force constants in VASP, 4 runs (97 to 104 atoms): 440 to 926 s each on 16 vCPUs (Intel Xeon).", "r²SCAN+rVV10 elastic constants in VASP, 6 runs (97 to 104 atoms): 737 to 1,112 s each on 16 vCPUs (AMD EPYC, Intel Xeon).", "HSE06 levels in VASP, 4 runs (97 to 104 atoms): 175 to 219 s each on 16 vCPUs (AMD EPYC, Intel Xeon).", "r²SCAN optical spectrum in VASP, 4 runs (97 to 104 atoms): 517 to 939 s each on 16 vCPUs (AMD EPYC).", "r²SCAN response to a field in VASP (again, by damped steps, as the Born charges had missed their sum rule) (99 atoms): 2,783 s on 16 vCPUs (AMD EPYC)."]}